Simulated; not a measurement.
{"formula": "Tl3Bi2InSe6", "space_group": "C2/m", "property": "orbital make-up of the electronic states", "method": {"name": "r²SCAN+rVV10, with Löwdin's projections of the states", "program": "our DFT code", "known_error": "In our tests on 61 crystals, our DFT code and VASP agreed within 0.05 eV on a centre and 1 point on a share nine times in ten, but another choice of orbitals often changes a share by 10 to 60% of itself, and typically moves a centre by 0.1 eV, or by 0.3 for an early metal's d and 0.7 for a metal's p."}, "notes": ["Our DFT code projects the states on free atoms' orbitals, made orthogonal by Löwdin's method, and our own script averages over energy, so counts and shares are approximate.", "A shell's centre is the mean energy of the middle 80% of its filled states, over all its element's atoms, and its marks are the means around their 10% and 90% points. Its count includes its share of the bonds, so a formally empty shell has one too.", "Energies are from the valence-band top, and states are counted down to −17 eV. A shell may have gaps between its marks, so its centre is a mean and needn't be a level. Weight in a distant band can pull a mark far out, and the centre too.", "The shares of the highest filled and the lowest empty state are means over any states that are degenerate with them. Those within 0.3 eV can differ, since a flatter band nearby can outweigh that state.", "The rest of the states lies in shells that aren't named, such as most elements' outer s, or in no orbital, as between the atoms.", "These states are calculated without spin–orbit coupling, which would split Bi 6p, In 5p, Se 4p and Tl 6p, and could mix or swap the make-up of the band edges.", "The remaining notes are on the crystal's structure and ground state.", "The ground state's two gaps alone don't show whether spin–orbit coupling has inverted the bands.", "Without spin–orbit coupling, the gap in r²SCAN+rVV10 of a compound of Pb, Bi or Po can be far wider than the real one, as it is in PbTe and Bi₂Te₃.", "With spin–orbit coupling a gap in r²SCAN+rVV10 is usually too narrow, unless the bands are inverted, so it needn't be nearer the real one than the gap without."], "structure": {"cell": {"a": 7.237, "b": 12.5, "c": 7.952, "beta": 107.64}, "sites": [["Tl", "2a", 0, 0, 0], ["Tl", "4g", 0, 0.3285, 0], ["Bi", "4h", 0, 0.1661, 0.5], ["In", "2d", 0, 0.5, 0.5], ["Se", "4i", 0.2555, 0, 0.7164], ["Se", "8j", 0.2276, 0.3419, 0.7096]], "relaxed_in": "r²SCAN+rVV10", "starting_structure": "a calculated one from the Alexandria database"}, "values": {"filled_shells": {"Tl 6s": {"electrons_per_atom": 1.9, "centre_eV": -4.7, "lower_mark_eV": -6.2, "upper_mark_eV": -0.9}, "Tl 6p": {"electrons_per_atom": 1.0, "centre_eV": null, "lower_mark_eV": null, "upper_mark_eV": -1.2}, "Bi 6s": {"electrons_per_atom": 2.0, "centre_eV": -10.32, "lower_mark_eV": -13.6, "upper_mark_eV": -3.7}, "Bi 6p": {"electrons_per_atom": 2.3, "centre_eV": null, "lower_mark_eV": null, "upper_mark_eV": -2.0}, "In 5s": {"electrons_per_atom": 1.0, "centre_eV": -5.93, "lower_mark_eV": -11.9, "upper_mark_eV": -4.3}, "In 5p": {"electrons_per_atom": 1.6, "centre_eV": null, "lower_mark_eV": null, "upper_mark_eV": -1.8}, "Se 4p": {"electrons_per_atom": 4.5, "centre_eV": -2.41, "lower_mark_eV": -5.3, "upper_mark_eV": -0.7}}, "shares_within_0.3_eV_of_the_valence_band_top_percent": {"Se 4p": 68, "Tl 6s": 19, "Bi 6p": 4, "Tl 6p": 2, "In 5p": 2, "Bi 6s": 2, "In 5s": 1, "the rest": 3}, "shares_within_0.3_eV_of_the_conduction_band_bottom_percent": {"Tl 6p": 36, "Bi 6p": 19, "Se 4p": 15, "In 5s": 12, "In 5p": 3, "Tl 6s": 1, "the rest": 14}, "shares_of_the_highest_filled_state_percent": {"Se 4p": 70, "Tl 6s": 20, "Bi 6p": 4, "In 5p": 2, "the rest": 4}, "shares_of_the_lowest_empty_state_percent": {"Tl 6p": 51, "Bi 6p": 20, "In 5p": 5, "Se 4p": 4, "the rest": 19}}, "ground_state": {"method": "r²SCAN+rVV10", "program": "our DFT code", "energy_above_hull_meV_per_atom": 10, "magnetic_order": "none"}, "notes_on_the_results": {"notes": ["Part of Tl 6p lies far down, among the s bands, which pull its lower mark down to −13.1 eV, and can pull its centre too, which comes out at −4.47 eV, so neither is given as a value.", "Part of Bi 6p lies far down, among the s bands, which pull its lower mark down to −10.4 eV, and can pull its centre too, which comes out at −3.86 eV, so neither is given as a value.", "Part of In 5p lies far down, among the s bands, which pull its lower mark down to −13.3 eV, and can pull its centre too, which comes out at −5.92 eV, so neither is given as a value."]}, "run_times": {"this_property": ["Our DFT code, r²SCAN+rVV10 single point with density of states (12 atoms, 4×4×4 k-mesh, 648-point k-mesh for the density of states): 87 s on 16 vCPUs (Intel Xeon)."]}}